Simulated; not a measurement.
{"formula": "C3H5N2O4PZn", "space_group": "P2_1/c", "property": "Bader charges", "method": {"name": "r²SCAN+rVV10, with Bader's analysis of the density", "program": "our DFT code", "known_error": "In our tests on over 100 crystals, our DFT code's and VASP's mean charges of an element differed by 0.01 e in the median, and by about 0.3 e at most, in perchlorates, where our DFT code's match a calculation with all the electrons."}, "notes": ["Sites are numbered by element in the order of the structure's list, and are given only where an element's atoms differ by 0.05 e or more.", "A Bader charge is not an oxidation state: in a salt it's usually smaller, and in an alloy it also counts how the atoms share the space.", "Our own script averages the atoms' charges, and gives any maximum of the density on a bond between two like atoms of a non-metal or metalloid to those atoms.", "The remaining notes are on the crystal's structure and ground state.", "The gap in r²SCAN+rVV10 is typically 20 to 30% too narrow, by our tests."], "values": {"mean_charges_e": {"Zn": 1.37, "C": 0.62, "P": 3.88, "O": -1.51, "N": -1.35, "H": 0.33}, "charges_of_unlike_sites_e": {"C1": 0.4, "C2": 0.38, "C3": 1.07, "O1": -1.52, "O2": -1.47, "O3": -1.52, "O4": -1.51, "H1": 0.1, "H2": 0.18, "H3": 0.66, "H4": 0.16, "H5": 0.54}, "mean_basin_volumes_Å3": {"Zn": 11.0, "C": 10.6, "P": 2.8, "O": 17.1, "N": 14.6, "H": 4.3}}, "structure": {"cell": {"a": 5.069, "b": 7.56, "c": 17.258, "beta": 90.96}, "sites": [["Zn", "4e", 0.1742, 0.1424, 0.42], ["C", "4e", 0.0876, 0.1482, 0.2489], ["C", "4e", 0.2013, 0.2033, 0.182], ["C", "4e", 0.444, 0.2086, 0.7818], ["P", "4e", 0.3259, 0.7394, 0.9868], ["O", "4e", 0.1926, 0.6893, 0.0621], ["O", "4e", 0.2086, 0.5849, 0.4509], ["O", "4e", 0.2804, 0.6035, 0.9226], ["O", "4e", 0.3782, 0.2264, 0.9975], ["N", "4e", 0.241, 0.2043, 0.311], ["N", "4e", 0.4248, 0.2065, 0.7041], ["H", "4e", 0.0903, 0.5727, 0.243], ["H", "4e", 0.1449, 0.1865, 0.122], ["H", "4e", 0.2684, 0.4734, 0.4761], ["H", "4e", 0.3967, 0.6502, 0.6848], ["H", "4e", 0.4441, 0.6544, 0.8347]], "relaxed_in": "r²SCAN+rVV10", "starting_structure": "a measured one from the Crystallography Open Database"}, "ground_state": {"method": "r²SCAN+rVV10", "program": "our DFT code", "energy_above_hull_meV_per_atom": 124, "magnetic_order": "none"}, "run_times": {"this_property": ["Our DFT code, r²SCAN+rVV10 single point with Bader charges (64 atoms, 64 k-points): 52 s on 16 vCPUs (AMD EPYC)."]}}